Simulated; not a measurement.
{"formula": "Rb2ScNpTe4", "space_group": "P2/m", "property": "relaxed structure and formation energy", "method": {"name": "r²SCAN+rVV10", "program": "dft", "known_error": "On compounds of Pa to Cm in our tests, with or without rVV10, it missed over 50 measured formation enthalpies by 0.07 to 0.08 eV per atom and 147 volumes by 2.2% on average."}, "notes": ["A learned potential took the relaxation's first steps, and DFT finished it. No distortion of lower symmetry was looked for, except any that an order of spins or orbitals brings, so the crystal may be unstable against one.", "The values with spin–orbit coupling rest on a further run, with no atom moved and the spins started along c. All the others leave it out. With Pa to Cm we haven't tested the coupling's effect on the formation energy against measurement, and it can differ much between functionals and between programs.", "The hull is built from a list of measured and predicted phases of these elements, in the same method. Most of those were relaxed by a learned potential and then loosely by DFT, which in a few left the potential's cell as it was.", "In our tests the cohesive energies of 22 transition metals missed by 0.4 eV per atom on average, and a compound carries its elements' errors in proportion.", "In our tests the cohesive energies of Th to Cm missed by up to 1 eV per atom.", "A label such as Rb1 counts that element's sites, in the structure's order.", "The formation energy is relative to bcc Rb, hcp Sc (ferromagnetic in r²SCAN+rVV10, unlike the real metal; the moments lower that metal by about 40 meV per Sc atom), α-Np and trigonal Te.", "Our list of phases has no other structure of this formula, so none was compared.", "A partly filled 5f shell has several states in r²SCAN, and a calculation can end in one that is up to 0.1 eV per atom above the lowest, with another gap and another ranking of the magnetic orders.", "The moments on neptunium are the spins alone, without the orbital moment, which opposes the spin and is usually as large or larger. The real moments on neptunium, and their order, may be quite different, or they may vanish.", "Neptunium has no stable isotope, so this crystal is radioactive.", "Its gap is called direct or indirect in the zone of the magnetic cell, which is twice as large as the crystal's primitive cell and folds its bands.", "With moments on an open 5f shell, the gap in r²SCAN+rVV10 was typically one to two thirds of HSE06's in our tests, both without spin–orbit coupling, which may narrow them.", "With spin–orbit coupling a gap in r²SCAN+rVV10 is usually too narrow, so it needn't be nearer the real one than the gap without.", "r²SCAN+rVV10 can choose the wrong magnetic order, or give one to a crystal that really has none."], "values": {"formation_energy_eV_per_atom": -1.435, "energy_above_hull_meV_per_atom": 18, "cohesive_energy_eV_per_atom": 4.04, "band_gap_eV": 0.67, "gap_is_direct": true, "least_direct_gap_eV": 0.67, "density_g_per_cm3": 5.51, "volume_Å3_per_atom": 36.26, "magnetic_order": "antiferromagnetic", "kind_of_order_is_decided_in_this_method": null, "net_moment_μB_per_formula_unit": 0.0, "formation_energy_with_spin_orbit_eV_per_atom": -1.404, "band_gap_with_spin_orbit_eV": 0.45, "dimensions_of_bonding": 3, "is_polar": false, "nearest_neighbours_Å": {"Sc–Te": 2.99, "Np–Te": 3.14, "Rb–Te": 3.55}, "neighbours": {"Rb1": "6 Te (4 at 3.55 and 2 at 3.56 Å)", "Rb2": "6 Te at 3.68 Å [RbTe₆ octahedron, angles 75 to 105°]", "Sc": "6 Te (2 at 2.99 and 4 at 3.01 Å) [ScTe₆ octahedron, angles 84 to 96°]", "Np": "6 Te (4 at 3.14 and 2 at 3.15 Å) [NpTe₆ octahedron, angles 84 to 96°]", "Te1": "2 Sc at 3.01 Å, 1 Np at 3.15 Å and 3 Rb (1 at 3.56 and 2 at 3.68 Å)", "Te2": "1 Sc at 2.99 Å, 2 Np at 3.14 Å and 3 Rb (2 at 3.55 and 1 at 3.68 Å)"}, "lowest_mixture_of_other_formulas": [{"formula": "RbNpTe2", "space_group": "R-3m", "share_of_atoms": 0.5, "formation_energy_eV_per_atom": -1.432, "structure_is_from": "Alexandria"}, {"formula": "RbScTe2", "space_group": "R-3m", "share_of_atoms": 0.5, "formation_energy_eV_per_atom": -1.474, "structure_is_by_analogy": true}], "energy_above_that_mixture_meV_per_atom": 18}, "structure": {"cell": {"a": 7.727, "b": 4.456, "c": 8.809, "beta": 106.99}, "sites": [["Rb", "1a", 0, 0, 0], ["Rb", "1e", 0.5, 0.5, 0], ["Sc", "1f", 0, 0.5, 0.5], ["Np", "1g", 0.5, 0, 0.5], ["Te", "2m", 0.2168, 0, 0.6951], ["Te", "2n", 0.2501, 0.5, 0.2979]], "relaxed_in": "r²SCAN+rVV10", "before_relaxation": {"source": "a calculated one from the Alexandria database", "space_group": "P2/m", "cell": {"a": 7.774, "b": 4.469, "c": 8.881, "beta": 106.85}, "sites": [["Rb", "1a", 0, 0, 0], ["Rb", "1e", 0.5, 0.5, 0], ["Sc", "1f", 0, 0.5, 0.5], ["Np", "1g", 0.5, 0, 0.5], ["Te", "2m", 0.2172, 0, 0.6916], ["Te", "2n", 0.2541, 0.5, 0.3029]]}}, "notes_on_the_results": {"notes": ["Through its 6 Te, Sc shares edges with 2 Sc and 4 Np. Through its 6 Te, Np shares edges with 4 Sc and 2 Np. That count leaves out Rb.", "Spin–orbit coupling changes the gap by at most a third, and on average narrows the direct gaps by under a third of the least one, so the bands are taken not to be inverted by it.", "A run with spin–orbit coupling can settle in several states, so it was started both afresh and from the saved density of a run without the coupling. The start from the density gives the values with the coupling, since it ended 172 meV per Np atom below the fresh start, which had a gap of 0.21 eV. These starts can't rule out a still lower state. Each run that read the density was on the DFT code, and its time includes a repeat of the run that saved it.", "The runs that ranked the magnetic orders may have filled the f orbitals differently. Another order may be as low or lower, so the one that is given isn't established."]}, "run_times": {"relaxation_and_ground_state": ["The learned potential PET-OMat, first guess at the structure, which DFT may not use (8 atoms): 10 s on 4 vCPUs (AMD EPYC).", "r²SCAN+rVV10 single point, 3 runs (8 atoms, spin-polarised): from 53 s (72 k-points, light settings) to 2.1 min (32 k-points) on 4 vCPUs (Intel Xeon), summing to 4.0 min.", "r²SCAN+rVV10 single point, 10 runs (spin-polarised): from 18 s (8 atoms, 80 k-points, light settings) to 2.0 min (8 atoms, 192 k-points) on 16 vCPUs, summing to 8.3 min.", "r²SCAN+rVV10 relaxation, 4 runs (spin-polarised): from 1.7 min (8 atoms, 140 k-points, 2 steps) to 11 min (16 atoms, 36 k-points, 8 steps) on 16 vCPUs (Intel Xeon), summing to 22 min.", "r²SCAN+rVV10 single point with band energies, 3 runs (16 atoms, spin-polarised): from 1.8 min (24 k-points, bands at 9 k-points) to 3.9 min (72 k-points, bands at 81 k-points) on 16 vCPUs (Intel Xeon), summing to 9.5 min.", "r²SCAN+rVV10+SOC single point with band energies, 2 runs (16 atoms, 24 k-points): 21 min (bands at 9 k-points) and 57 min (with a search for the band edges over many further k-points) on 16 vCPUs (Intel Xeon).", "r²SCAN+rVV10+SOC single point with band energies, 2 runs (16 atoms, 24 k-points): 37 min (bands at 9 k-points) and 2.1 h (with a search for the band edges over many further k-points) on 4 vCPUs (Intel Xeon).", "Together these used 43 vCPU-hours."]}}